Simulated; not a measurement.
{"formula": "La2YMnS5", "space_group": "Cmc2_1", "property": "altermagnetism and spin splitting", "method": {"name": "r²SCAN", "program": "dft", "known_error": "Its classing of a given order agreed with a second analysis for all 137 antiferromagnets in our tests, so it is as sure as the calculated order and structure."}, "notes": ["These values belong to the calculated collinear order, which may well not be the real one, and another order would have others.", "The remaining notes are on the crystal's structure and ground state.", "Without a U, r²SCAN can turn an insulating sulfide or selenide with moments into a metal, as r²SCAN did GaV₄S₈ in our tests, though most such metals had no gap in HSE06 either.", "r²SCAN can give a metal moments that are too large, or that the real one lacks, and can choose the wrong order."], "caution": "The crystal's structure or ground state is in some doubt; see the notes after the results.", "values": {"is_altermagnet": false, "largest_spin_moment_within_a_sphere_μB": 3.96, "best_other_order_less_best_altermagnet_meV_per_magnetic_atom": -57}, "structure": {"cell": {"a": 3.97, "b": 16.902, "c": 12.159}, "sites": [["La", "4a", 0, 0.1118, 0], ["La", "4a", 0, 0.1322, 0.3698], ["Y", "4a", 0, 0.2, 0.6698], ["Mn", "4a", 0, 0.4561, 0.2386], ["S", "4a", 0, 0.0423, 0.6354], ["S", "4a", 0, 0.2892, 0.0147], ["S", "4a", 0, 0.3175, 0.3256], ["S", "4a", 0, 0.3594, 0.6824], ["S", "4a", 0, 0.4923, 0.916]], "relaxed_in": "r²SCAN", "starting_structure": "a calculated one from the Alexandria database"}, "ground_state": {"method": "r²SCAN", "program": "dft", "energy_above_hull_meV_per_atom": 47, "magnetic_order": "antiferromagnetic"}, "notes_on_the_results": {"notes": ["In the calculated order, spins are opposed in all of the Mn–Mn pairs at 3.97 Å. The real crystal's pattern can be another.", "It isn't an altermagnet, since a translation takes one spin's atoms to the other's, which makes the two spins' bands the same at every k-point. Of the orders that were searched, the best altermagnet lies 57 meV per Mn higher. That compares the best order of each sort on the structure and k-points of the search's rougher runs, and so leaves out what each gains by relaxing.", "The remaining notes are on the crystal's structure and ground state.", "The crystal's relaxation moved far from the starting structure."]}}